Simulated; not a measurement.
{"formula": "NaLiPu2S4", "space_group": "Cmcm", "property": "effective masses", "method": {"name": "r²SCAN without spin–orbit coupling or phonons, as the bare bands' conductivity masses, averaged over each edge's carriers at 300 K", "program": "The DFT code and BoltzTraP2 26.3.1"}, "notes": ["A carrier's mass is the harmonic mean over directions.", "The distance to the next band is the least at one k-point, among the states within 0.1 eV of the edge.", "The moments are held in their order, which a real crystal may have lost at 300 K. Another order, even of nearly the same energy, can halve or double a heavy mass.", "Values are capped at 50 mₑ. A heavier mass is only rough, and the interpolation's noise can make it far too light.", "In reality an actinide's 5f bands are much changed by spin–orbit coupling and by correlation, which are left out, so the figures for any edge that is made of them are only a rough guide.", "Coordinates of k are in the reciprocal axes of the conventional cell.", "The remaining notes are on the crystal's structure and ground state.", "A partly filled 5f shell has several states in r²SCAN, and a calculation can end in one that is up to 0.1 eV per atom above the lowest, with another gap and another ranking of the magnetic orders.", "r²SCAN puts the filled 5f levels of plutonium too high and the empty ones too low, so the real gap may be much wider than r²SCAN's.", "With spin–orbit coupling a gap in r²SCAN is usually too narrow, so it needn't be nearer the real one than the gap without.", "r²SCAN can choose the wrong magnetic order, or give one to a crystal that really has none."], "caution": "Some of these results are doubtful; see the notes after them.", "structure": {"cell": {"a": 4.062, "b": 13.344, "c": 14.005}, "sites": [["Na", "4c", 0, 0.1035, 0.25], ["Li", "4c", 0, 0.8411, 0.25], ["Pu", "8f", 0, 0.3679, 0.0615], ["S", "4a", 0, 0, 0], ["S", "4c", 0, 0.4405, 0.25], ["S", "8f", 0, 0.2636, 0.6131]], "relaxed_in": "r²SCAN", "starting_structure": "a calculated one from the Alexandria database"}, "values": {"electron_mass_mₑ": 26, "electron_masses_by_direction_mₑ": {"along a": 18, "along b": 28, "along c": 46}, "electron_density_of_states_mass_mₑ": 18, "effective_density_of_conduction_states_at_300_K_per_cm3": 2e+21, "conduction_bottom_at": "near k = (0.4, 0, 0.5)", "distance_to_the_next_conduction_band_of_its_spin_eV": 0.0, "hole_mass_mₑ": 21, "hole_masses_by_direction_mₑ": {"along a": 7.1, "along b": "over 50", "along c": "over 50"}, "hole_density_of_states_mass_mₑ": 23, "effective_density_of_valence_states_at_300_K_per_cm3": 2.8e+21, "valence_top_at": "zone-boundary point k = (0, 1, 0.5)", "distance_to_the_next_valence_band_of_its_spin_eV": 0.0}, "ground_state": {"method": "r²SCAN", "program": "dft", "energy_above_hull_meV_per_atom": 56, "magnetic_order": "antiferromagnetic"}, "notes_on_the_results": {"notes": ["The conduction band comes within 0.02 eV of its bottom at the zone-boundary point k = (0.5, 0.5, 0.5) too.", "The valence band comes within 0.02 eV of its top at the zone-boundary point k = (0.5, 0.5, 0.5) too.", "Holes, whose edge lies at the zone-boundary point k = (0, 1, 0.5): 7.13 mₑ along a, 220 along b and 940 along c, with a harmonic mean of 20.6. Their band comes within 0.02 eV of that edge at the zone-boundary point k = (0.5, 0.5, 0.5), where the gap counts as direct. Their density-of-states mass, with all bands and valleys, is 23.3 mₑ. At the edge's own wavevector, the next band of its spin lies 0.05 eV lower. Among the states within 0.1 eV of the edge, that vertical distance falls to zero.", "HSE06 puts the conduction bottom at zone-boundary point k = (0, 1, 0), so the electrons' masses may differ from these.", "HSE06 puts the valence top at Γ, so the holes' masses may differ from these.", "The gap of these bands, 0.86 eV, is well under HSE06's, 2.00, so their edges may be other states than the real ones, or have other shapes.", "A check of the slopes at some points suggests that the interpolation makes the holes about 10% too heavy.", "The remaining notes are on the crystal's structure and ground state.", "The ground state's moments on plutonium are the spins alone, without the orbital moments that spin–orbit coupling brings. The real moments on plutonium, and their order, may be quite different, or they may vanish."], "on_the_method": {"known_error": "We have no test on magnets or on bands as narrow as its electrons' and holes', whose masses depend strongly on the functional, and whose real carriers often hop as small polarons."}}, "run_times": {"this_property": ["r²SCAN single point with band energies, 6 runs (16 atoms, 96 k-points, spin-polarised): from 1.9 min (bands at 40 k-points) to 6.0 min (bands at 154 k-points) on 16 vCPUs (Intel Xeon), summing to 22 min.", "BoltzTraP2, band interpolation and Boltzmann transport (16 atoms, 22 bands, 227 irreducible k-points): 8 s on 4 vCPUs (AMD EPYC).", "Together these used 5.8 vCPU-hours."]}}